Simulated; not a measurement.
{"formula": "Hf3ZrBN3", "space_group": "Pm-3m", "property": "surface energy and work function", "of": {"face": "(1 0 0)", "terminations": ["HfZrN2, with Hf2BN at 2.30 Å beneath it as cut", "Hf2BN, with HfZrN2 at 2.30 Å beneath it as cut"]}, "method": {"name": "r²SCAN on a slab", "program": "dft", "known_error": "In our r²SCAN tests, work functions were 0.2 eV too low on average and up to 0.7 (37 faces of 16 crystals), and five elements' mean surface energies within 21% of measurement; compounds' are untested."}, "notes": ["The surface stress is rough: in our test on one face of a metal, it went from 0.8 to 1.9 N/m with the mesh and the thickness.", "The slab's two sides differ, so its energy and stress are their means, and any pair of numbers is in the order of the terminations.", "The slab is bare and stoichiometric. A learned potential (PET-OMat) chose its cut and starting positions, from which r²SCAN relaxed it, with its middle held. A reconstruction may have been missed, and no other thickness was tried.", "The values leave out spin–orbit coupling."], "structure": {"cell": {"a": 4.608}, "sites": [["Hf", "3c", 0, 0.5, 0.5], ["Zr", "1a", 0, 0, 0], ["B", "1b", 0.5, 0.5, 0.5], ["N", "3d", 0.5, 0, 0]], "relaxed_in": "r²SCAN", "starting_structure": "a calculated one, made by putting other elements into a structure from the Materials Project or the Crystallography Open Database and relaxing it with the learned potential PET-OMat", "slab": {"atoms": 24, "thickness_A": 13.8, "surface_cell": {"a": 4.61, "b": 4.61, "gamma": 90.0}}}, "values": {"mean_surface_energy_J_per_m2": 1.68, "work_function_eV": [2.25, 3.54], "mean_tensile_surface_stress_averaged_over_directions_N_per_m": 3.5, "outer_atoms_move_out_from_slab_middle_A": [{"Hf": -0.05, "Zr": -0.15, "N": 0.03}, {"Hf": -0.09, "B": 0.12, "N": -0.07}]}, "ground_state": {"method": "r²SCAN", "program": "dft", "energy_above_hull_meV_per_atom": 8, "magnetic_order": "none"}, "notes_on_the_results": {"notes": ["The cut breaks 18.8 Hf–Hf (3.26 Å), 18.8 Hf–Zr (3.26 Å), 9.4 Hf–N (2.30 Å), 4.7 Hf–B (2.30 Å) and 4.7 Zr–N (2.30 Å) bonds per nm², for the two new faces together."]}, "run_times": {"this_property": ["The learned potential PET-OMat, first guess at the structure, which DFT may not use (8 atoms): 9 s on 4 vCPUs (AMD EPYC).", "The learned potential PET-OMat, screening and relaxations of candidate slabs, 3 runs (at most 112 atoms): from 33 s (1 face) to 53 s (7 faces) on 16 vCPUs (AMD EPYC), summing to 2.1 min.", "r²SCAN relaxation in a fixed cell (24 atoms, 64 k-points, cell with vacuum, 6 steps): 66 s on 4 vCPUs (Intel Xeon).", "r²SCAN single point (24 atoms, 144 k-points, cell with vacuum): 15 s on 16 vCPUs (AMD EPYC).", "r²SCAN single point (8 atoms, 2,160 k-points): 18 s on 4 vCPUs (Intel Xeon 6975P-C).", "r²SCAN relaxation in a fixed cell, 3 runs (cell with vacuum): from 32 s (32 atoms, 48 k-points, 6 steps) to 71 s (40 atoms, 32 k-points, 7 steps) on 16 vCPUs (AMD EPYC), summing to 2.8 min.", "r²SCAN single point, 3 runs (cell with vacuum): from 45 s (32 atoms, 108 k-points) to 1.7 min (40 atoms, 72 k-points) on 16 vCPUs (AMD EPYC), summing to 3.8 min.", "r²SCAN single point, 2 runs (8 atoms): 94 s (2,160 k-points) and 1.7 min (2,304 k-points) on 4 vCPUs (Intel Xeon).", "Together these used 2.7 vCPU-hours.", "These runs were for 4 cuts of its faces together."]}}